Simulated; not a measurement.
{"formula": "Pd2PbBi", "space_group": "Cm", "property": "surface energy and work function", "of": {"face": "(0 0 1)", "terminations": ["Pb, with Pd at 0.63 Å beneath it as cut", "Bi, with Pd at 0.54 Å beneath it as cut"]}, "method": {"name": "r²SCAN on a slab", "program": "dft", "known_error": "In our r²SCAN tests, work functions were 0.2 eV too low on average and up to 0.7 (37 faces of 16 crystals), and five elements' mean surface energies within 21% of measurement; compounds' are untested."}, "notes": ["The surface stress is rough: in our test on one face of a metal, it went from 0.8 to 1.9 N/m with the mesh and the thickness.", "The slab's two sides differ, so its energy and stress are their means, and any pair of numbers is in the order of the terminations.", "The slab is bare and stoichiometric. A learned potential (PET-OMat) chose its cut and starting positions, from which r²SCAN relaxed it, with its middle held. A reconstruction may have been missed, and no other thickness was tried.", "The values leave out spin–orbit coupling."], "caution": "The crystal's structure or ground state is in some doubt; see the notes after the results.", "structure": {"cell": {"a": 7.271, "b": 8.727, "c": 5.625, "beta": 108.38}, "sites": [["Pd", "2a", 0, 0, 0], ["Pd", "2a", 0.4081, 0, 0.9884], ["Pd", "4b", 0.0466, 0.2566, 0.3382], ["Pb", "2a", 0.3189, 0, 0.4573], ["Pb", "2a", 0.8335, 0, 0.455], ["Bi", "4b", 0.1814, 0.2751, 0.8926]], "relaxed_in": "r²SCAN", "starting_structure": "a calculated one from the Materials Project", "slab": {"atoms": 24, "thickness_A": 16.0, "surface_cell": {"a": 5.68, "b": 5.68, "gamma": 100.4}}}, "values": {"mean_surface_energy_J_per_m2": 0.52, "work_function_eV": [3.94, 4.22], "mean_tensile_surface_stress_averaged_over_directions_N_per_m": 1.4, "outer_atoms_move_out_from_slab_middle_A": [{"Pb": {"least": -0.08, "greatest": 0.06}}, {"Bi": -0.03}]}, "ground_state": {"method": "r²SCAN", "program": "dft", "energy_above_hull_meV_per_atom": 15, "magnetic_order": "none"}, "notes_on_the_results": {"notes": ["The cut breaks 6.3 Pd–Bi (2.96 Å) and 6.3 Pd–Pb (2.85 to 2.92 Å) bonds per nm², besides 12.6 Pb–Bi (3.57 to 3.58 Å) contacts, for the two new faces together.", "The remaining notes are on the crystal's structure and ground state.", "The crystal lies 15 meV per atom above another structure of this formula, one built by analogy with a form of Pd₂SnBi, in space group Pmmn."]}, "run_times": {"this_property": ["The learned potential PET-OMat, first guess at the structure, which DFT may not use (8 atoms): 9 s on 4 vCPUs (AMD EPYC).", "The learned potential PET-OMat, screening and relaxations of candidate slabs, 3 runs (at most 112 atoms): from 64 s (1 face) to 4.3 min (13 faces) on 16 vCPUs (AMD EPYC), summing to 6.5 min.", "r²SCAN relaxation in a fixed cell (24 atoms, 49 k-points, cell with vacuum, 4 steps): 2.8 min on 4 vCPUs (Intel Xeon 6975P-C).", "r²SCAN relaxation in a fixed cell, 4 runs (24 atoms, cell with vacuum, 5 steps): from 55 s to 81 s (both of those: 49 k-points) on 16 vCPUs (AMD EPYC), summing to 4.6 min.", "r²SCAN single point, 4 runs (24 atoms, cell with vacuum): from 52 s to 1.7 min (both of those: 100 k-points) on 16 vCPUs (AMD EPYC), summing to 5.1 min.", "r²SCAN single point, 3 runs (8 atoms): from 1.9 min (1,300 k-points) to 4.1 min (1,200 k-points) on 4 vCPUs (Intel Xeon 6975P-C), summing to 9.4 min.", "r²SCAN single point (24 atoms, 100 k-points, cell with vacuum): 6 s on one H100 GPU.", "Together these used 5.2 vCPU-hours and 6 s of an H100.", "These runs were for 5 cuts of its faces together."]}}